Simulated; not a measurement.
{"formula": "BaPd3Zn2", "space_group": "P6/mmm", "property": "optical response and colour of a metal", "method": {"name": "r²SCAN", "program": "dft", "known_error": "In our tests on 21 metals, its reflectance near 633 nm missed the measured one by 4 percentage points in the median, but by 19 to 28 in copper, TiN and AuAl₂, and in an earlier test by 38 in VN."}, "notes": ["The spectrum is that of independent particles, without local fields or spin–orbit coupling. The free electrons' damping isn't calculated, but taken as 0.1 eV. The transitions between bands are smeared by 0.1 eV, and their lifetimes, which would smooth peaks and dips, are left out.", "A reflectance is a flat surface's at normal incidence, and the colour is that of its mirror reflection in daylight. They and ε are means over polarisations. The film is free-standing and has that mean ε, and the sunlight is AM1.5G. The sphere is far smaller than the wavelength, and a value for a range is a mean over photon energy. The dip is the lowest clear local minimum from 390 to 750 nm, and its place is only rough.", "The lowest plasmon is taken as the first energy at which ε₁ rises through zero with an ε₂ under 2, or under 5 if that zero is sharp. The strongest peak of energy loss can lie far higher."], "structure": {"cell": {"a": 5.749, "c": 3.971}, "sites": [["Ba", "1a", 0, 0, 0], ["Pd", "3g", 0.5, 0, 0.5], ["Zn", "2c", "1/3", "2/3", 0]], "relaxed_in": "r²SCAN", "starting_structure": "a calculated one from the Alexandria database"}, "values": {"unscreened_plasma_energy_of_free_electrons_eV": 4.96, "least_unscreened_plasma_energy_over_polarisations_eV": 3.54, "polarisation_of_plasmon_and_onset": "along c", "lowest_plasmon_eV": 7.86, "interband_onset_eV": null, "reflectance_percent": {"450 nm": 54, "550 nm": 51, "633 nm": 52, "650 nm": 53}, "permittivity_at_633_nm": {"ε1": -0.74, "ε2": 17}, "dip_in_reflectance": {"wavelength_nm": 510, "reflectance_percent": 51}, "interband_ε2": {"0.5 eV": 40, "0.75 eV": 21, "1 eV": 13, "1.25 eV": 13, "1.5 eV": 14, "2 eV": 16, "3 eV": 8.9, "5 eV": 4.9}, "plasmonic_quality_−ε1/ε2_at_633_nm": 0.04, "colour_CIELAB": {"L*": 77, "a*": 1, "b*": -2, "C*": 3}, "sunlight_absorbed_by_an_opaque_piece_percent": 42, "daylight_through_a_10_nm_film_percent": 29, "width_of_hyperbolic_range_eV": 0.0, "absorption_of_a_small_sphere_in_water_um2_per_um3": {"400 to 700 nm": 20, "700 to 1350 nm": 5.0}, "mean_interband_ε2_from_800_to_2500_nm": 19}, "ground_state": {"method": "r²SCAN", "program": "dft", "energy_above_hull_meV_per_atom": 0, "magnetic_order": "none"}, "notes_on_the_results": {"notes": ["The free electrons' plasma energy is 4.96 eV (3.5 across c and 7.0 along c). The plasmon is given for light polarised along c, where the crystal conducts best. That polarisation's ε₁ first rises through zero at 4.31 eV, but with an ε₂ of 5.0 that is too damped to count as a plasmon. With such a loss a zero counts only if its width is under a fifth of its energy, and this one's width is more than that energy. The lowest zero that is sharp, or has little loss, is the plasmon at 7.86 eV. By axis, the lowest plasmons are: none under 8 eV (a zero at 0.88 eV is too damped) across c and 7.86 eV (a zero at 4.31 eV is too damped) along c.", "Up to 8 eV, the mean ε₂ of the transitions between bands has a local peak of 17 at 1.8 eV. For light polarised along c, the ε₂ of the transitions between bands is already over 1 at 0.3 eV, the lowest energy that is looked at, so no onset is given. A clear window, in which it stays under 1 just above the plasmon, is looked for only where the plasmon lies under 5 eV.", "At 633 nm, depending on the polarisation, it reflects 55% across c and 45% along c, a contrast of 9 points by the unrounded values.", "The absorption of a small sphere of it in water has no strong, clear peak between 0.5 and 5 eV, but rises to 86 μm² per μm³ by 5 eV. The sphere's plasmon needs ε₁ near −3.5 and a small ε₂.", "From 0.88 eV to 1.95 eV, ε₁ is negative for one polarisation and positive for another, and that is the widest of several such stretches. But to count as hyperbolic it has to be larger in size than ε₂ in both, and no such range is 0.05 eV wide. Within that stretch it comes nearest at 1.20 eV, where ε is 9.7 + 17i across c and −38 + 8.9i along c."]}, "run_times": {"this_property": ["r²SCAN single point with independent-particle optics (6 atoms, 704 k-points, 54 empty bands): 10 min on 4 vCPUs (AMD EPYC)."]}}